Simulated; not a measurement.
{"formula": "V5Mn4Rh", "space_group": "P4/mmm", "property": "plasma frequency and Fermi velocity", "method": {"name": "r²SCAN", "program": "The DFT code and BoltzTraP2 26.3.1", "known_error": "In our tests on 28 metals, its plasma frequencies missed the measured ones by 13% in the median and were mostly too high, most of all in the magnets Fe and FeSn, at 1.7 and 2.6 times the measured."}, "notes": ["BoltzTraP2 interpolated the bands from 387 irreducible k-points. The sums over the Fermi surface are at 300 K, without spin–orbit coupling. The plasma frequency is Drude's, unscreened. All electrons are taken to have one mean free path λ, which isn't calculated. Correlations that make electrons heavier are left out.", "These are the figures of the magnetic order that is given, and can change much with that order.", "The remaining notes are on the crystal's structure and ground state.", "r²SCAN can give a metal moments that are too large, or that the real one lacks, and can choose the wrong order.", "r²SCAN's large moments on V made several metals' volumes over 5% too large in our tests."], "structure": {"cell": {"a": 2.981, "c": 15.083}, "sites": [["V", "1a", 0, 0, 0], ["V", "2g", 0, 0, 0.1981], ["V", "2g", 0, 0, 0.3948], ["Mn", "2h", 0.5, 0.5, 0.0987], ["Mn", "2h", 0.5, 0.5, 0.2957], ["Rh", "1d", 0.5, 0.5, 0.5]], "relaxed_in": "r²SCAN", "starting_structure": "a calculated one from the Alexandria database"}, "values": {"plasma_frequency_eV": 3.91, "rms_fermi_velocity_1e5_m_per_s": 3.67, "resistivity_times_mean_free_path_1e-16_ohm_m2": 14.1, "lowest_plasma_frequency_eV": 3.78, "highest_plasma_frequency_eV": 4.16, "resistivity_times_mean_free_path_along_best_axis_1e-16_ohm_m2": 13.9, "resistivity_times_mean_free_path_along_worst_axis_1e-16_ohm_m2": 14.4, "spin_polarisation_of_current_percent": -68}, "ground_state": {"method": "r²SCAN", "program": "dft", "energy_above_hull_meV_per_atom": 35, "magnetic_order": "ferrimagnetic"}, "notes_on_the_results": {"notes": ["The plasma frequency is 3.78 eV in the ab plane and 4.16 along c, with a root mean square of 3.91.", "The resistivity times λ is 13.9 × 10⁻¹⁶ Ω m² in the ab plane and 14.4 along c, with a harmonic mean of 14.1.", "The mean plasma frequency is 1.57 eV for the majority spin and 3.58 eV for the minority spin, which add in squares. In these sums the two spins have 0.29 and 0.29 states per eV and atom, with root-mean-square velocities of 2.07 and 4.77 × 10⁵ m/s. With one relaxation time, the current's spin polarisation is 68%, in favour of the minority spin."]}, "run_times": {"this_property": ["r²SCAN single point with band energies, 5 runs (10 atoms, 676 k-points, spin-polarised): from 15 s (bands at 156 k-points) to 31 s (bands at 320 k-points) on 16 vCPUs (AMD EPYC), summing to 1.9 min.", "BoltzTraP2, band interpolation and Boltzmann transport, 3 runs (10 atoms): from 8 s (19 bands, 70 irreducible k-points) to 13 s (20 bands, 387 irreducible k-points) on 4 vCPUs (AMD EPYC), summing to 31 s.", "Together these used 33 vCPU-minutes."]}}